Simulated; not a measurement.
{"formula": "MnRh5Zn2", "space_group": "I4/mmm", "property": "magnetocrystalline anisotropy and orbital moments", "method": {"name": "r²SCAN with spin–orbit coupling, in the projected form, by second variation, summed by tetrahedra", "program": "dft", "known_error": "On 20 ferromagnetic metals in our tests, given their measured structures and orders, it had the measured easy direction for 16 and the anisotropy constant within a factor of two for 10, but another order can reverse its sign. r²SCAN has no unique form for spins that can tilt. On 60 random magnets with small cells, in the DFT code but with smearing, older PAW data and coarser k-meshes, the spin–orbit part in its multicollinear form, which we trust less, differed from the projected form's by a median of 21%, and had the other sign for 6. In the projected form, second variation came within 10% of self-consistent runs for 56 of the 58 of those that had both."}, "notes": ["In the calculated order, spins are opposed in half of the Mn–Mn pairs at 3.91 Å and in all at 5.53 Å. The real crystal's pattern can be another.", "The anisotropy is for 0 K, and includes the dipolar energy. We haven't tested the orbital moments against measurements.", "An element's sites are numbered as they come in the structure.", "The remaining notes are on the crystal's structure and ground state.", "r²SCAN can give a metal moments that are too large, or that the real one lacks, and can choose the wrong order."], "structure": {"cell": {"a": 3.907, "c": 14.22}, "sites": [["Mn", "2a", 0, 0, 0], ["Rh", "2b", 0, 0, 0.5], ["Rh", "8g", 0, 0.5, 0.1267], ["Zn", "4e", 0, 0, 0.2492]], "relaxed_in": "r²SCAN", "starting_structure": "a calculated one from the Alexandria database"}, "values": {"anisotropy_constant_MJ_per_m3": 0.58, "anisotropy_energy_meV_per_magnetic_atom": 0.39, "easy_axis": "[0 1 0.30]", "hard_axis": "a", "direction_is_clear_of_the_k_point_error": true, "orbital_moments_μB": {"spins along [0 1 0.30]": {"Mn": 0.022, "Rh2": -0.003}, "spins along [0 4 −1]": {"Mn": 0.024, "Rh2": 0.001}}}, "ground_state": {"method": "r²SCAN", "program": "dft", "energy_above_hull_meV_per_atom": 57, "magnetic_order": "antiferromagnetic"}, "notes_on_the_results": {"notes": ["Spin–orbit coupling is added to the collinear state by second variation. In r²SCAN the spin moments within atomic spheres are Mn ±3.71; Rh2 ±0.06 and ±0.01 μB.", "The easiest direction is [0 1 0.30]. Spins along [0 4 −1] cost 0.395 meV per magnetic atom more, and along a, the hardest, 0.434. The barrier between the first two is K = 0.58 MJ/m³, to within about 0.07 from the k-points and how they are summed. The order has less symmetry than the crystal, and this is for the domain whose spins are reversed by the shortest step along b and kept by that along a.", "In meV per magnetic atom, the energy along [0 4 −1] less that along [0 1 0.30] is made of +0.300 from spin–orbit coupling in second variation with smearing, +0.089 from removing the smearing and +0.006 from the dipolar fields between the atoms (without a sample's shape). Half the change in each element's spin–orbit energy is Mn +0.045, Rh +0.252, Zn +0.003. That splits what two elements cause together equally between them, and would add up to the first part if second order were exact.", "Orbital moments are means over a site's atoms, projected on orthogonalised (Löwdin) atomic orbitals, in second variation, and positive where parallel to the atom's spin.", "The dipolar part is summed over the spin density of the run without spin–orbit coupling. It leaves out each atom's field on itself, taking an atom to be all the points that lie nearest to it.", "In its projected form, r²SCAN sees the spin density only along the direction that is being tested, so a tilt of the spins away from that direction has no exchange field.", "The finest k-mesh has 1,600 points. The directions' energies are summed on it by tetrahedra, which have no smearing but converge more slowly with the k-mesh. The density, the spin and orbital moments and the elements' shares have a Gaussian smearing of 0.1 eV. The PAW data and the cutoff, of 528 eV, are the defaults of the DFT code."]}, "run_times": {"this_property": ["r²SCAN single point (16 atoms, 200 k-points, spin-polarised): 62 s on 8 vCPUs (Intel Xeon).", "NumPy and SciPy, dipolar sum over the spin density: 11 s on 8 vCPUs (Intel Xeon).", "r²SCAN single point with force-theorem magnetic anisotropy, continued from the converged state (16 atoms, 200 k-points, 1,600-point k-mesh for the non-self-consistent bands, spin-polarised): 16 min on 8 vCPUs (Intel Xeon).", "Together these used 2.3 vCPU-hours."]}}